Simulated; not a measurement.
{"formula": "BaCoTeO6", "space_group": "C2", "property": "a calculation that gave no result", "of": {"calculation": "a slab", "settings": {"faces": 3, "most_electrons": 3000, "hybrid_electrons": 1650, "states": true, "thickness": 12, "hybrid": true}, "face": "(1 1 1)"}, "method": {"name": "a slab, for the crystal as relaxed in r²SCAN+U (U = 2.3 eV on Co)", "program": "dft"}, "notes": ["The remaining notes are on the crystal's structure and ground state.", "The crystal's structure is within 0.1 Å of space group P312.", "In our tests on oxides, the gap in r²SCAN with a U missed measured ones by 0.5 eV on average, and was about as often too wide as too narrow.", "r²SCAN+U can choose the wrong magnetic order, or give one to a crystal that really has none.", "With a U, an order of the d orbitals can distort a crystal far more than it really does."], "caution": "Some of these results are doubtful; see the notes after them.", "structure": {"cell": {"a": 5.086, "b": 8.734, "c": 5.837, "beta": 90.56}, "sites": [["Ba", "2a", 0, 0, 0], ["Co", "2b", 0, 0.6698, 0.5], ["Te", "2b", 0, 0.3325, 0.5], ["O", "4c", 0.1124, 0.5029, 0.6855], ["O", "4c", 0.1875, 0.8032, 0.685], ["O", "4c", 0.1967, 0.1903, 0.6862]], "relaxed_in": "r²SCAN+U (U = 2.3 eV on Co)", "starting_structure": "a calculated one from the Alexandria database"}, "ground_state": {"method": "r²SCAN+U", "program": "dft", "energy_above_hull_meV_per_atom": 3, "magnetic_order": "antiferromagnetic"}, "notes_on_the_results": {"notes": ["Those differ slightly, which adds to the error of any difference between the runs, and can by itself fail a check.", "The slab of (1 1 1) gave no values. A run needed more time or memory than it was given.", "The remaining notes are on the crystal's structure and ground state.", "The crystal's relaxation began in space group P312 with 9 atoms in the primitive cell, and didn't keep that symmetry."]}, "run_times": {"this_calculation": ["The learned potential PET-OMat, first guess at the structure, which DFT may not use (18 atoms): 17 s on 4 vCPUs (Intel Xeon).", "The learned potential PET-OMat, screening and relaxations of candidate slabs, 6 runs: from 65 s (at most 96 atoms, 1 face) to 5.7 min (at most 96 atoms, 12 faces) on 16 vCPUs, summing to 15 min.", "r²SCAN+U single point, with its SCF unconverged, 3 runs (90 atoms, spin-polarised, cell with vacuum): from 23 min (6 k-points) to 39 min (9 k-points) on 16 vCPUs, summing to 89 min.", "r²SCAN+U single point, 2 runs (90 atoms, spin-polarised, cell with vacuum): 55 min (6 k-points) and 4.4 h (9 k-points) on 32 vCPUs.", "r²SCAN+U single point, 2 runs (18 atoms, spin-polarised): 43 s (42 k-points) and 82 s (54 k-points) on 4 vCPUs.", "r²SCAN+U single point, 9 runs (spin-polarised): from 13 s (18 atoms, 60 k-points) to 26 min (90 atoms, 48 k-points, cell with vacuum) on 16 vCPUs, summing to 62 min.", "r²SCAN+U single point (90 atoms, 56 k-points, spin-polarised, cell with vacuum): 23 min on 32 vCPUs (AMD EPYC).", "r²SCAN+U relaxation in a fixed cell, 3 runs (spin-polarised): from 55 s (18 atoms, 60 k-points, 8 steps) to 2.1 min (36 atoms, 8 k-points, cell with vacuum, 7 steps) on 16 vCPUs (AMD EPYC), summing to 4.8 min.", "r²SCAN+U single point with band energies (54 atoms, 12 k-points, bands at 29 k-points, spin-polarised, cell with vacuum): 2.1 min on 16 vCPUs (AMD EPYC).", "r²SCAN+U single point with band energies (18 atoms, 36 k-points, bands at 1 k-point, spin-polarised): 27 s on 4 vCPUs (AMD EPYC).", "HSE06 single point with band energies (18 atoms, 36 k-points, bands at 2 k-points, spin-polarised): 69 s on 16 vCPUs (AMD EPYC).", "HSE06 single point (36 atoms, 6 k-points, spin-polarised, cell with vacuum): 51 min on 16 vCPUs (AMD EPYC).", "r²SCAN+U single point, unfinished (90 atoms, 6 k-points, spin-polarised, cell with vacuum): 5.0 h on 32 vCPUs (AMD EPYC).", "Together these used 404 vCPU-hours."]}}